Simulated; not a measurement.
{"formula": "BaCu2P2", "space_group": "I4/mmm", "property": "relaxed structure and formation energy", "method": {"name": "r²SCAN", "program": "dft", "known_error": "On compounds other than oxides and halides in our tests, it missed measured formation enthalpies by 0.06 eV per atom and volumes by 1.6% on average. Its competing phases and elements may have used any of our builds. Put on one zero, their energies agreed within 0.13 meV per atom in nine of ten, but about one magnetic run in fifty ended in another state."}, "notes": ["DFT took every step of the relaxation. No distortion of lower symmetry was looked for, except any that an order of spins or orbitals brings, so the crystal may be unstable against one.", "The hull is built from a list of measured and predicted phases of these elements, in the same method. Most of those were relaxed by a learned potential and then loosely by DFT, which in a few left the potential's cell as it was.", "In our tests the cohesive energies of 22 transition metals missed by 0.4 eV per atom on average, and a compound carries its elements' errors in proportion.", "The states at the Fermi level are averaged over about 0.1 eV.", "The formation energy is relative to bcc Ba, fcc Cu and black P (measured enthalpies usually start from red P or else from white P, which lies higher)."], "caution": "Some of these results are doubtful; see the notes after them.", "structure": {"cell": {"a": 4.304, "c": 9.701}, "sites": [["Ba", "2a", 0, 0, 0], ["Cu", "4d", 0, 0.5, 0.25], ["P", "4e", 0, 0, 0.3744]], "relaxed_in": "r²SCAN", "before_relaxation": {"source": "a calculated one from the Open Quantum Materials Database", "space_group": "I4/mmm", "cell": {"a": 4.297, "c": 9.777}, "sites": [["Ba", "2a", 0, 0, 0], ["Cu", "4d", 0, 0.5, 0.25], ["P", "4e", 0, 0, 0.3756]]}}, "values": {"formation_energy_eV_per_atom": -0.585, "energy_above_hull_meV_per_atom": 77, "cohesive_energy_eV_per_atom": 3.9, "band_gap_eV": 0.0, "states_at_fermi_level_per_eV_per_atom": 0.13, "unenhanced_sommerfeld_coefficient_mJ_per_K2_per_mol_of_atoms": 0.3, "density_g_per_cm3": 6.03, "volume_Å3_per_atom": 17.97, "magnetic_order": "none", "dimensions_of_bonding": 3, "is_polar": false, "nearest_neighbours_Å": {"P–P": 2.44, "Cu–P": 2.47, "Ba–Cu": 3.24}, "neighbours": {"Ba": "8 Cu at 3.24 Å and 8 P at 3.28 Å [2 more P at 3.63 Å]", "Cu": "4 P at 2.47 Å, 4 Cu at 3.04 Å and 4 Ba at 3.24 Å [CuP₄ tetrahedron, angles 104 to 121°]", "P": "1 P at 2.44 Å, 4 Cu at 2.47 Å and 4 Ba at 3.28 Å"}, "lowest_mixture_of_other_formulas": [{"formula": "Ba2Cu3P4", "space_group": "Ibam", "share_of_atoms": 0.72, "formation_energy_eV_per_atom": -0.73, "structure_is_from": "the Materials Project"}, {"formula": "BaCu4P2", "space_group": "Cmmm", "share_of_atoms": 0.28, "formation_energy_eV_per_atom": -0.491, "structure_is_from": "OQMD"}], "energy_above_that_mixture_meV_per_atom": 77, "lower_form_from_a_second_start": {"space_group": "I4/mmm", "cell": {"a": 3.998, "c": 12.032}, "sites": [["Ba", "2a", 0, 0, 0], ["Cu", "4d", 0, 0.5, 0.25], ["P", "4e", 0, 0, 0.3512]]}}, "notes_on_the_results": {"notes": ["Through its 8 P, Ba shares faces with 4 Ba, edges with 4 Ba and 8 Cu, and corners with 16 Cu. Through its 4 P, Cu shares edges with 4 Ba and 4 Cu, and corners with 8 Ba and 4 Cu (Cu–P–Cu 121°).", "Started from a learned potential's guess instead, DFT relaxes the crystal into another form, with space group I4/mmm and 19.24 Å³ per atom, which is 55 meV per atom lower.", "Neighbours in that form: Ba has 8 P at 3.35 Å [BaP₈ cube]. Cu has 4 P at 2.34 Å and 4 Cu at 2.83 Å [CuP₄ tetrahedron, angles 106 to 117°]. P has 4 Cu at 2.34 Å and 4 Ba at 3.35 Å. The shortest Ba–Cu distance is 3.61 Å and Ba–Ba 4.00 Å.", "The other values and the later notes are of the crystal, and not of that form.", "Another structure of this formula, one built by analogy with a form of BaCu₂As₂, in space group I4/mmm too, with much the same sites but 7% larger in volume, lies 55 meV per atom below the crystal. That structure has a formation energy of −0.640 eV per atom and 19.2 Å³ per atom, and is listed with 5 atoms in its primitive cell. On its own mesh of k-points, that structure's gap is zero in r²SCAN.", "No lower state came from starting with parallel spins.", "Its electrons could fill whole bands, but these overlap the next by at least 0.91 eV."]}, "run_times": {"relaxation_and_ground_state": ["The learned potential PET-MAD, first guess at the structure, which DFT may not use (5 atoms): 11 s on 4 vCPUs (AMD EPYC).", "r²SCAN single point, 17 runs: from 6 s (5 atoms, 392 k-points, light settings) to 26 s (10 atoms, 200 k-points, spin-polarised, light settings) on 4 vCPUs (Intel Xeon), summing to 3.7 min.", "r²SCAN relaxation, 4 runs (5 atoms): from 10 s (200 k-points, 4 steps) to 20 s (400 k-points, 5 steps) on 4 vCPUs (Intel Xeon), summing to 58 s.", "r²SCAN single point with band energies, 3 runs (5 atoms, 512 k-points): from 9 s (bands at 6 k-points) to 30 s (bands at 210 k-points) on 4 vCPUs (Intel Xeon), summing to 53 s.", "r²SCAN single point with band energies (5 atoms, 512 k-points, bands at 725 k-points): 7 s on 16 vCPUs (AMD EPYC).", "Together these used 25 vCPU-minutes."]}}